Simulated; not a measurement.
{"formula": "Sr2CuTaO6", "space_group": "C2/m", "property": "relaxed structure and formation energy", "method": {"name": "r²SCAN", "program": "dft", "known_error": "On oxides and halides in our tests, it missed measured formation enthalpies by 0.07 eV per atom and volumes by 1% on average. Its competing phases and elements may have used any of our builds. Put on one zero, their energies agreed within 0.13 meV per atom in nine of ten, but about one magnetic run in fifty ended in another state."}, "notes": ["The values with spin–orbit coupling rest on a further run, with no atom moved. All the others leave it out.", "The hull is built from a list of measured and predicted phases of these elements, in the same method. Most of those were relaxed by a learned potential and then loosely by DFT, which in a few left the potential's cell as it was.", "In our tests the cohesive energies of 22 transition metals missed by 0.4 eV per atom on average, and a compound carries its elements' errors in proportion.", "A label such as O1 counts that element's sites, in the structure's order.", "The formation energy is relative to fcc Sr (ferromagnetic in r²SCAN, unlike the real metal; the moments lower that metal by about 8 meV per Sr atom), fcc Cu, bcc Ta and O₂ molecules.", "Our list of phases has no other structure of this formula, so none was compared.", "In our tests on oxides and fluorides of Cu or Ag that is beyond divalent, the gap in r²SCAN was typically 45 to 65% narrower than HSE06's, which may itself be too wide."], "caution": "Some of these results are doubtful; see the notes after them.", "values": {"formation_energy_eV_per_atom": -2.601, "energy_above_hull_meV_per_atom": 63, "cohesive_energy_eV_per_atom": 5.85, "band_gap_eV": 0.52, "gap_is_direct": false, "least_direct_gap_eV": 0.59, "density_g_per_cm3": 6.72, "volume_Å3_per_atom": 12.75, "magnetic_order": "none", "formation_energy_with_spin_orbit_eV_per_atom": -2.601, "band_gap_with_spin_orbit_eV": 0.53, "least_direct_gap_with_spin_orbit_eV": 0.59, "dimensions_of_bonding": 3, "is_polar": false, "nearest_neighbours_Å": {"Cu–O": 1.84, "Ta–O": 1.95, "Sr–O": 2.45}, "neighbours": {"Sr": "8 O at 2.45 to 2.92 Å [4 more O at 3.23 to 3.26 Å]", "Cu": "6 O (4 at 1.84 and 2 at 2.59 Å) [CuO₄ square]", "Ta": "6 O (2 at 1.95 and 4 at 1.99 Å) [TaO₆ octahedron, angles 87 to 93°]", "O1": "1 Ta at 1.95 Å, 4 Sr (1 at 2.45, 2 at 2.72 and 1 at 2.92 Å) and 1 Cu at 2.59 Å", "O2": "1 Cu at 1.84 Å, 1 Ta at 1.99 Å (Cu–O–Ta 159°) and 2 Sr at 2.63 Å"}, "shortest_distances_of_other_pairs_Å": {"Sr–Cu": 3.4, "Sr–Ta": 3.42, "Sr–Sr": 3.64, "Cu–Ta": 3.77}, "lowest_mixture_of_other_formulas": [{"formula": "Sr5Ta4O15", "space_group": "P-3c1", "share_of_atoms": 0.4, "formation_energy_eV_per_atom": -3.329, "structure_is_from": "the Materials Project"}, {"formula": "SrCu2O4", "space_group": "I4_1/a", "share_of_atoms": 0.35, "formation_energy_eV_per_atom": -1.467, "structure_is_by_analogy": true}, {"formula": "Sr4Ta2O9", "space_group": "P2_1/c", "share_of_atoms": 0.25, "formation_energy_eV_per_atom": -3.276, "structure_is_from": "Alexandria"}], "energy_above_that_mixture_meV_per_atom": 63}, "structure": {"cell": {"a": 10.465, "b": 5.33, "c": 5.331, "beta": 120.96}, "sites": [["Sr", "4i", 0.2502, 0, 0.7323], ["Cu", "2a", 0, 0, 0], ["Ta", "2d", 0, 0.5, 0.5], ["O", "4i", 0.2856, 0, 0.2241], ["O", "8j", 0.0386, 0.2404, 0.2777]], "relaxed_in": "r²SCAN", "before_relaxation": {"source": "a calculated one from the Alexandria database", "space_group": "C2/m", "cell": {"a": 10.761, "b": 5.374, "c": 5.317, "beta": 118.98}, "sites": [["Sr", "4i", 0.2471, 0, 0.7242], ["Cu", "2a", 0, 0, 0], ["Ta", "2d", 0, 0.5, 0.5], ["O", "4i", 0.2958, 0, 0.2231], ["O", "8j", 0.0484, 0.2405, 0.2865]]}}, "notes_on_the_results": {"notes": ["DFT reaches this structure both by itself and after a learned potential has taken the relaxation's first steps. No distortion of lower symmetry was looked for, except any that an order of spins or orbitals brings, so the crystal may be unstable against one.", "With a gap as narrow as this crystal's, r²SCAN can put the wrong valley lowest, as it does in Ge.", "Through its 8 O, Sr shares faces with 2 Sr, 1 Cu and 1 Ta, edges with 2 Sr, 2 Cu and 2 Ta, and corners with 4 Sr, 1 Cu and 1 Ta. Through its 6 O, Cu shares faces with 2 Sr, edges with 4 Sr, and corners with 2 Sr and 6 Ta. Through its 6 O, Ta shares faces with 2 Sr, edges with 4 Sr, and corners with 2 Sr and 6 Cu.", "No moments survive from a start with parallel spins.", "The band gap is indirect, from the zone-boundary point k = (0, 0, 0.5) to Γ. The least direct gap lies at the zone-boundary point k = (1, 0, 0). Here k is in the reciprocal axes of the conventional cell."]}, "run_times": {"relaxation_and_ground_state": ["The learned potential PET-MAD, first guess at the structure, which DFT may not use (10 atoms): 12 s on 4 vCPUs (AMD EPYC).", "r²SCAN single point, 6 runs (10 atoms): from 7 s (96 k-points) to 19 s (384 k-points) on 4 vCPUs (AMD EPYC), summing to 83 s.", "r²SCAN relaxation (10 atoms, 144 k-points, 7 steps): 7 s on 16 vCPUs (AMD EPYC).", "r²SCAN relaxation (10 atoms, 72 k-points, 6 steps): 14 s on 4 vCPUs (AMD EPYC).", "r²SCAN single point with band energies (10 atoms, 180 k-points, bands at 265 k-points): 8 s on 16 vCPUs (AMD EPYC).", "r²SCAN single point with band energies, 2 runs (10 atoms, 180 k-points): 14 s (bands at 72 k-points) and 17 s (bands at 29 k-points) on 4 vCPUs (AMD EPYC).", "r²SCAN+SOC single point with band energies (10 atoms, 96 k-points, bands at 10 k-points): 10 s on 16 vCPUs (AMD EPYC).", "Together these used 16 vCPU-minutes."]}}